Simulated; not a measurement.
{"formula": "Cs2SnOS2", "space_group": "C2/m", "property": "relaxed structure and formation energy", "method": {"name": "r²SCAN+rVV10", "program": "dft"}, "notes": ["A learned potential took the relaxation's first steps, and DFT finished it. No distortion of lower symmetry was looked for, except any that an order of spins or orbitals brings, so the crystal may be unstable against one.", "The values with spin–orbit coupling rest on a further run, with no atom moved. All the others leave it out.", "The hull is built from a list of measured and predicted phases of these elements, in the same method. Most of those were relaxed by a learned potential and then loosely by DFT, which in a few left the potential's cell as it was.", "A label such as Cs1 counts that element's sites, in the structure's order.", "Our list of phases has no other structure of this formula, so none was compared.", "The gap in r²SCAN+rVV10 is typically 20 to 30% too narrow, by our tests."], "structure": {"cell": {"a": 14.793, "b": 7, "c": 10.118, "beta": 131.41}, "sites": [["Cs", "4i", 0.0582, 0, 0.2966], ["Cs", "4i", 0.3154, 0, 0.199], ["Sn", "4i", 0.3798, 0, 0.8171], ["O", "4g", 0, 0.3021, 0], ["S", "4i", 0.1994, 0, 0.7613], ["S", "4i", 0.3768, 0, 0.5838]], "relaxed_in": "r²SCAN+rVV10", "before_relaxation": {"source": "a calculated one, made by putting other elements into a structure from the Materials Project or the Crystallography Open Database and relaxing it with the learned potential PET-OMat", "space_group": "C2/m", "cell": {"a": 14.99, "b": 7.241, "c": 10.216, "beta": 129.15}, "sites": [["Cs", "4i", 0.0682, 0, 0.3189], ["Cs", "4i", 0.3237, 0, 0.2069], ["Sn", "4i", 0.3837, 0, 0.8261], ["O", "4g", 0, 0.3057, 0], ["S", "4i", 0.2072, 0, 0.7772], ["S", "4i", 0.3789, 0, 0.5908]]}}, "values": {"formation_energy_eV_per_atom": -1.375, "energy_above_hull_meV_per_atom": 80, "cohesive_energy_eV_per_atom": 3.71, "band_gap_eV": 2.79, "gap_is_direct": true, "least_direct_gap_eV": 2.79, "density_g_per_cm3": 3.93, "volume_Å3_per_atom": 32.74, "magnetic_order": "none", "formation_energy_with_spin_orbit_eV_per_atom": -1.373, "band_gap_with_spin_orbit_eV": 2.79, "least_direct_gap_with_spin_orbit_eV": 2.79, "dimensions_of_bonding": 3, "is_polar": false, "nearest_neighbours_Å": {"Sn–O": 2.04, "Sn–S": 2.33, "Cs–O": 3.29, "Cs–S": 3.36}, "neighbours": {"Cs1": "2 O at 3.29 Å and 5 S at 3.45 to 3.67 Å [distorted CsO₂S₅ pentagonal bipyramid]", "Cs2": "5 S at 3.36 to 3.55 Å [CsS₅ square pyramid]", "Sn": "2 O at 2.04 Å (86° apart) and 2 S at 2.33 Å [SnO₂S₂, with angles of 86, 110, 113 and 120°]", "O": "2 Sn at 2.04 Å (94° apart) and 2 Cs at 3.29 Å", "S1": "1 Sn at 2.33 Å and 5 Cs at 3.45 to 3.67 Å", "S2": "1 Sn at 2.33 Å and 5 Cs at 3.36 to 3.62 Å"}, "shortest_distances_of_other_pairs_Å": {"Sn–Sn": 2.99, "Cs–Sn": 3.98}, "lowest_mixture_of_other_formulas": [{"formula": "Cs4SnS4", "space_group": "P-43n", "share_of_atoms": 0.75, "formation_energy_eV_per_atom": -1.29, "structure_is_by_analogy": true}, {"formula": "SnO2", "space_group": "P4_2/mnm", "share_of_atoms": 0.25, "formation_energy_eV_per_atom": -1.953, "structure_is_from": "the Materials Project"}], "energy_above_that_mixture_meV_per_atom": 80}, "notes_on_the_results": {"notes": ["Through its 2 O and 2 S, Sn shares an edge with 1 Sn. That count leaves out Cs.", "The formation energy is relative to bcc Cs, grey Sn, O₂ molecules and orthorhombic S₈.", "No moments survive from a start with parallel spins.", "The band gap is direct, at Γ. The valence bands are as high at the zone-boundary point k = (1, 0, 0), to within 0.01 eV. Here k is in the reciprocal axes of the conventional cell."], "on_the_method": {"known_error": "On compounds with a large volume per atom in our tests, it missed measured formation enthalpies by 0.06 eV per atom and volumes by 1.7% on average. Its competing phases and elements may have used any of our builds. Put on one zero, their energies agreed within 0.13 meV per atom in nine of ten, but about one magnetic run in fifty ended in another state."}}, "run_times": {"relaxation_and_ground_state": ["The learned potential PET-MAD, first guess at the structure, which DFT may not use (12 atoms): 13 s on 4 vCPUs (AMD EPYC).", "r²SCAN+rVV10 single point, 2 runs (12 atoms): 9 s (18 k-points) and 21 s (24 k-points, spin-polarised) on 4 vCPUs (Intel Xeon).", "r²SCAN+rVV10 single point (12 atoms, 96 k-points): 13 s on 16 vCPUs (Intel Xeon).", "r²SCAN+rVV10 relaxation (12 atoms, 24 k-points, 6 steps): 10 s on 16 vCPUs (Intel Xeon).", "r²SCAN+rVV10 single point with band energies (12 atoms, 24 k-points, bands at 61 k-points): 5 s on 16 vCPUs (AMD EPYC).", "r²SCAN+rVV10 single point with band energies (12 atoms, 24 k-points, bands at 10 k-points): 13 s on 4 vCPUs (Intel Xeon).", "r²SCAN+rVV10+SOC single point with band energies (12 atoms, 18 k-points, bands at 9 k-points): 5 s on 16 vCPUs (AMD EPYC).", "Together these used 13 vCPU-minutes."]}}